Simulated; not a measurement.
{"formula": "HfTi3Bi2As2", "space_group": "P3m1", "property": "relaxed structure and formation energy", "method": {"name": "r²SCAN", "program": "our DFT code", "known_error": "On compounds other than oxides and halides in our tests, it missed measured formation enthalpies by 0.06 eV per atom and volumes by 1.6% on average. Its competing phases and elements may have used any of our builds. Put on one zero, their energies agreed within 0.13 meV per atom in nine of ten, but about one magnetic run in fifty ended in another state."}, "notes": ["A learned potential took the relaxation's first steps, and DFT finished it. No distortion of lower symmetry was looked for, except any that an order of spins or orbitals brings, so the crystal may be unstable against one.", "The values with spin–orbit coupling rest on a further run, with no atom moved. All the others leave it out. In our tests on six compounds, our DFT code and VASP differed by 0.01 eV per atom on average in the coupling's effect on the formation energy.", "The hull is built from a list of measured and predicted phases of these elements, in the same method. Most of those were relaxed by a learned potential and then loosely by DFT, which in a few left the potential's cell as it was.", "In our tests the cohesive energies of 22 transition metals missed by 0.4 eV per atom on average, and a compound carries its elements' errors in proportion.", "Without spin–orbit coupling, which lowers free atoms of Tl, Pb, Bi and Po, the cohesive energy is too high.", "The states at the Fermi level are averaged over about 0.1 eV.", "A label such as Ti1 counts that element's sites, in the structure's order.", "Our list of phases has no other structure of this formula, so none was compared."], "structure": {"cell": {"a": 3.824, "c": 12.978}, "sites": [["Hf", "1a", 0, 0, 0], ["Ti", "1a", 0, 0, 0.3005], ["Ti", "1b", "1/3", "2/3", 0.4983], ["Ti", "1b", "1/3", "2/3", 0.7901], ["Bi", "1a", 0, 0, 0.6442], ["Bi", "1b", "1/3", "2/3", 0.1562], ["As", "1c", "2/3", "1/3", 0.3994], ["As", "1c", "2/3", "1/3", 0.888]], "relaxed_in": "r²SCAN", "before_relaxation": {"source": "a calculated one from the Open Quantum Materials Database", "space_group": "P3m1", "cell": {"a": 3.826, "c": 13.036}, "sites": [["Hf", "1a", 0, 0, 0], ["Ti", "1a", 0, 0, 0.302], ["Ti", "1b", "1/3", "2/3", 0.4974], ["Ti", "1b", "1/3", "2/3", 0.7899], ["Bi", "1a", 0, 0, 0.6437], ["Bi", "1b", "1/3", "2/3", 0.1577], ["As", "1c", "2/3", "1/3", 0.3996], ["As", "1c", "2/3", "1/3", 0.8873]]}}, "values": {"formation_energy_eV_per_atom": -0.693, "energy_above_hull_meV_per_atom": 36, "cohesive_energy_eV_per_atom": 4.53, "band_gap_eV": 0.0, "states_at_fermi_level_per_eV_per_atom": 0.36, "unenhanced_sommerfeld_coefficient_mJ_per_K2_per_mol_of_atoms": 0.85, "density_g_per_cm3": 8.99, "volume_Å3_per_atom": 20.55, "magnetic_order": "none", "formation_energy_with_spin_orbit_eV_per_atom": -0.681, "band_gap_with_spin_orbit_eV": 0.0, "states_at_fermi_level_with_spin_orbit_per_eV_per_atom": 0.35, "dimensions_of_bonding": 3, "is_polar": true, "nearest_neighbours_Å": {"Ti–As": 2.55, "Hf–As": 2.64, "Ti–Bi": 2.9}, "neighbours": {"Hf": "3 As at 2.64 Å, 3 Bi at 3.00 Å and 3 Ti at 3.51 Å", "Ti1 and Ti2": "3 As at 2.55 Å, 3 Bi at 2.90 to 2.91 Å and 3 Ti at 3.39 Å", "Ti3": "3 As at 2.55 Å, 3 Bi at 2.91 Å and 3 Hf at 3.51 Å", "Bi1": "6 Ti at 2.91 Å [trigonal prism]", "Bi2": "3 Ti at 2.90 Å and 3 Hf at 3.00 Å", "As1": "6 Ti at 2.55 Å [AsTi₆ octahedron, angles 83 to 97°]", "As2": "3 Ti at 2.55 Å and 3 Hf at 2.64 Å [AsTi₃Hf₃ octahedron, angles 85 to 97°]"}, "shortest_distances_of_other_pairs_Å": {"Hf–Hf": 3.82, "Bi–Bi": 3.82}, "lowest_mixture_of_other_formulas": [{"formula": "HfTiAs", "space_group": "Pnma", "share_of_atoms": 0.375, "formation_energy_eV_per_atom": -0.995, "structure_is_from": "OQMD"}, {"formula": "Ti12As7", "space_group": "P-6", "share_of_atoms": 0.339, "formation_energy_eV_per_atom": -0.997, "structure_is_from": "our own calculations"}, {"formula": "Bi", "share_of_atoms": 0.179}, {"formula": "TiBi2", "space_group": "I4/mcm", "share_of_atoms": 0.107, "formation_energy_eV_per_atom": -0.164, "structure_is_by_analogy": true}], "energy_above_that_mixture_meV_per_atom": 36}, "notes_on_the_results": {"notes": ["Through its 3 As, Hf shares edges with 3 Ti, and corners with 6 Hf (Hf–As–Hf 93°) and 3 Ti. Through their 3 As, Ti1 and Ti2 each share edges with 3 Ti, and corners with 9 Ti (Ti–As–Ti 97 to 180°). Through its 3 As, Ti3 shares edges with 3 Hf, and corners with 3 Hf and 6 Ti (Ti–As–Ti 97°). That count leaves out Bi.", "The formation energy is relative to hcp Hf, ω-Ti (lower in r²SCAN than its usual form), rhombohedral Bi and black As (not its usual form).", "No lower state came from starting with parallel or opposed spins."]}, "run_times": {"relaxation_and_ground_state": ["The learned potential PET-MAD, first guess at the structure, which DFT may not use (8 atoms): 10 s on 4 vCPUs (Intel Xeon).", "Our DFT code, r²SCAN single point, 8 runs (8 atoms): from 10 s (225 k-points, light settings) to 29 s (676 k-points) on 4 vCPUs (AMD EPYC), summing to 2.5 min.", "Our DFT code, r²SCAN single point, 3 runs (16 atoms, 144 k-points, spin-polarised, light settings): 15 to 38 s each on 16 vCPUs (AMD EPYC), summing to 86 s.", "Our DFT code, r²SCAN relaxation (8 atoms, 300 k-points, 5 steps): 9 s on 16 vCPUs (AMD EPYC).", "Our DFT code, r²SCAN single point with band energies (8 atoms, 300 k-points, bands at 178 k-points): 14 s on 16 vCPUs (AMD EPYC).", "Our DFT code, r²SCAN single point with density of states (8 atoms, 144 k-points, 1,152-point k-mesh for the density of states): 25 s on 4 vCPUs (AMD EPYC).", "Our DFT code, r²SCAN+SOC single point with density of states (8 atoms, 144 k-points, 1,152-point k-mesh for the density of states): 27 s on 16 vCPUs (AMD EPYC).", "Together these used 49 vCPU-minutes."]}}